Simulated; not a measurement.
{"formula": "Er3Os4Ge13", "space_group": "Pm-3n", "property": "electric field gradients and quadrupole couplings", "method": {"name": "r²SCAN", "program": "our DFT code", "known_error": "These runs use's own PAW data, which differ from the ground state's."}, "notes": ["The gradients are for atoms at rest. Vzz is the tensor's principal value of largest size. A coupling is the size of eQVzz/h, for the isotope's tabulated quadrupole moment Q (Stone, IAEA, INDC(NDS)-0833, 2021). A site's number counts its element's sites in the structure's order.", "Spin–orbit coupling is left out, which can move the gradients at and beside Os. In our tests it moved some heavy elements' by next to nothing, and Bi's in Bi₂Se₃ by over half.", "We haven't compared a gradient at Os with measurement, so the known error doesn't cover it.", "In our tests on five metals of lanthanides with 4f in the core, each relaxed in both codes, our DFT code's and VASP's gradients at atoms other than the lanthanide and Pt differed by up to a quarter, and small ones and their asymmetries by more.", "Any hyperfine field from the 4f moments of Er is left out.", "The remaining notes are on the crystal's structure and ground state.", "Er is calculated as trivalent, with its 4f electrons held in the core, so their moment and levels are left out. Its PAW file is pslibrary's, regenerated with an added f projector that was set by agreement with VASP.", "The ground state's values with spin–orbit coupling are our DFT code's without it, plus the changes that VASP finds in r²SCAN, since our DFT code can't add it with our PAW files that hold 4f electrons in the core."], "structure": {"cell": {"a": 8.993}, "sites": [["Er", "6c", 0.25, 0, 0.5], ["Os", "8e", 0.25, 0.25, 0.25], ["Ge", "2a", 0, 0, 0], ["Ge", "24k", 0, 0.1436, 0.2963]], "relaxed_in": "r²SCAN", "starting_structure": "a calculated one from the Materials Project"}, "values": {"sites": {"Er": {"Vzz_1e21_V_per_m2": null}, "Os": {"Vzz_1e21_V_per_m2": 2.83, "asymmetry": 0.0, "Vzz_axis": "along ⟨111⟩", "isotope": "189Os", "quadrupole_coupling_size_MHz": 58.9, "highest_NQR_line_MHz": 29.5}, "Ge1": {"Vzz_1e21_V_per_m2": 0.0}, "Ge2": {"Vzz_1e21_V_per_m2": 19.7, "asymmetry": 0.78, "isotope": "73Ge", "quadrupole_coupling_size_MHz": 93.5, "highest_NQR_line_MHz": 14.8}}}, "ground_state": {"method": "r²SCAN", "program": "our DFT code", "energy_above_hull_meV_per_atom": 32, "magnetic_order_without_4f_moments": "none"}, "notes_on_the_results": {"notes": ["In 10²¹ V/m², Vzz comes out as +21.4 (asymmetry 0.00) at Er. That isn't given as a value, since the 4f electrons are frozen as a round shell, which leaves out their own gradient.", "Among the atoms of Os, Vzz lies along 4 different directions.", "By Löwdin's projections in our DFT code, Os's d orbitals hold 7.23 electrons, and dxy + dx²−y² − (dxz + dyz)/2 − dz² is +0.15, with z along the axis of Vzz. These counts move charge from anions to cations, so they compare only between sites with like neighbours, and to about 0.03 electron. A positive imbalance makes Vzz more positive, but uneven p orbitals, which aren't counted, often outweigh it.", "At Ge2, a coarser mesh of k-points may change the gradient by up to a quarter, or by 0.04 × 10²¹ V/m² where it is small."]}, "run_times": {"this_property": ["Our DFT code, r²SCAN single point with electric field gradients (40 atoms, 128 k-points): 65 s on 4 vCPUs (Intel Xeon).", "Our DFT code, r²SCAN single point with electric field gradients on a coarser k-mesh as a check (40 atoms, 5×5×5 k-mesh): 64 s on 4 vCPUs (Intel Xeon).", "Our DFT code, r²SCAN single point (40 atoms, 128 k-points): 77 s on 16 vCPUs (Intel Xeon).", "Together these used 29 vCPU-minutes."]}}